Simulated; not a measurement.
{"title": "The binding of Al–B pairs in Cu", "host": {"structure": "face-centred cubic", "space_group": "Fm-3m (225)", "sites_in_the_supercell": 108, "its_shortest_side_Å": 10.7}, "method": "Plane-wave PAW DFT in VASP 6.6.1, at 0 K and with no zero-point energy, in one periodic supercell of the ideal crystal. The learned potential PET-MAD proposed starts, and r²SCAN relaxed them. PBEsol and RPBE are single points on those structures, scaled to each one's own volume, and might themselves prefer others. All three share r²SCAN's corrections for a denser k-mesh and for elastic images. Relaxations were at a fixed lattice, at 420 eV on a 2×2×2 shifted mesh. The pairs' began shaken, and any symmetry that they nearly ended with was then made exact. The guests' values are from final single points at 500 eV, on a 4×4×4 shifted mesh, with Gaussian smearing of 0.2 eV extrapolated to none. The denser mesh is 6×6×6 shifted, with r²SCAN's density held, so VASP warns of its stress and forces, which aren't used. The potential relaxed 33 placings of the pair, and r²SCAN 3 of those: the nearest few, and the potential's lowest. So a lower form, or a bound one further apart, can have been missed. Sites are compared without the correction for images, with a replaced atom going to the bulk. No run with a guest had spin.", "definitions": "A binding energy is the total energy of the two lone guests' cells, less that of the pair's cell and the perfect one, so it's positive where they attract. It's corrected for each cell's elastic energy with its periodic images, by point dipoles in an anisotropic continuum, from r²SCAN's stresses and stiffness in all three methods. Each guest is on the site that r²SCAN found lowest for it alone, of those listed as tried, and may shift in a pair. Only the lowest place of each sort is given, and another, such as a second kind of void, can lie within 0.03 eV. The host lacks only the atoms that the guests replace. No further vacancy, antisite or third guest takes part, and nothing precipitates, though any of those may lie far lower. Spins are collinear, with no spin–orbit coupling. A relaxation volume is that by which the free crystal would swell, and a moment is that in the atom's own sphere. A guest's neighbours are the host's atoms up to 0.35 Å beyond its nearest. A lone guest's offset of under 0.1 Å from its site may only be left from a shaken start.", "lab_check": "Pairs of a substitutional and an interstitial guest missed our mark against measurements. For O with Ti, V and Ta in Nb, r²SCAN binds too weakly by 0.19, 0.14 and 0.24 eV (27, 25 and 80%), so its mean error is 37% of their mean binding, where the mark was 30%. The signs and the order are right. Those measurements (Lauf and Altstetter, Acta Metall. 27, 1979) rest on a model of trapping in alloys of a few per cent. No other host, and no interstitial but O, was checked.", "known_errors": "The cell's size is probably the largest error. Going from 108 to 256 atoms moved r²SCAN's binding energy of the closest pair by 0.004 eV (2%) for Al–Al in Cu and 0.005 (10%) for Cu–Cu in Al, but by 0.08 (48%) for Ti–O in Al, whose greatest fell by 0.06 (60%). So one of under about 0.1 eV may be the cell's, even where the methods agree. Relaxing at the coarser settings can leave 0.02 eV, which is 20% of a weak binding of 0.1 eV. In five cases, denser meshes moved r²SCAN's by up to 0.024 eV (at most 14% of a case's largest), and the other two methods', with the shared correction, by up to 0.04 (at most 42%). In two, a higher cutoff with harder datasets moved them by up to 0.008 eV (5%). Those tests moved a lone guest's relaxation volume by up to 1.3 Å³ (20%). A harder search with the same potential, from another seed, found no lower pair in 6 of 6 cases. All these tests were in Al or Cu, but for one of the self-consistent mesh in Mo. Halving the smearing moves a binding energy by 0.005 eV on average (5% of a weak one), and by up to 0.025. No second code has repeated these values.", "host's_volume_per_atom_Å³": {"r²SCAN": 11.39, "PBEsol": 11.31, "RPBE": 12.41}, "lone_guests_in_r²SCAN": {"Al": {"site": "in place of Cu", "neighbours_Å": "12 Cu at 2.54", "off_its_site_Å": 0.0, "Bader_charge": 1.76, "relaxation_volume_Å³": 2.5, "principal_elastic_dipoles_eV": [2.5, 2.5, 2.5]}, "B": {"site": "between the sites", "other_sites_tried_eV_above_it": {"in place of Cu": 0.07}, "neighbours_Å": "6 Cu at 1.94", "Bader_charge": -0.25, "relaxation_volume_Å³": 10.2, "principal_elastic_dipoles_eV": [10.4, 10.4, 10.4]}}, "pairs": [{"distance_Å": 2.15, "binding_energy_eV": {"r²SCAN": -0.278, "PBEsol": -0.299, "RPBE": -0.209}, "of_which_the_corrections_eV": {"for_images": 0.015, "to_the_densest_mesh": 0.062}, "r²SCAN": {"shared_neighbours": 4, "change_in_relaxation_volume_Å³": 0.7, "host's_largest_move_Å": 0.33, "Al": {"neighbours_Å": "4 Cu at 2.48, 4 Cu at 2.57, 4 Cu at 2.71", "off_its_site_Å": 0.14, "Bader_charge": 1.87}, "B": {"neighbours_Å": "1 Cu at 1.89, 4 Cu at 1.95", "Bader_charge": -0.67}}}, {"distance_Å": 3.17, "binding_energy_eV": {"r²SCAN": -0.012, "PBEsol": -0.004, "RPBE": 0.003}, "of_which_the_corrections_eV": {"for_images": 0.012, "to_the_densest_mesh": 0.049}, "r²SCAN": {"shared_neighbours": 3, "change_in_relaxation_volume_Å³": 0.1, "host's_largest_move_Å": 0.17, "Al": {"neighbours_Å": "3 Cu at 2.53, 6 Cu at 2.56, 3 Cu at 2.57", "off_its_site_Å": 0.04, "Bader_charge": 1.74}, "B": {"neighbours_Å": "3 Cu at 1.94, 3 Cu at 1.96", "Bader_charge": -0.26}}}, {"distance_Å": 4.06, "binding_energy_eV": {"r²SCAN": 0.008, "PBEsol": 0.002, "RPBE": 0.021}, "of_which_the_corrections_eV": {"for_images": 0.01, "to_the_densest_mesh": 0.042}, "r²SCAN": {"shared_neighbours": 1, "change_in_relaxation_volume_Å³": 0.2, "host's_largest_move_Å": 0.17, "Al": {"neighbours_Å": "1 Cu at 2.50, 1 Cu at 2.51, 4 Cu at 2.53, 1 Cu at 2.54, 1 Cu at 2.55, 2 Cu at 2.56, 2 Cu at 2.58", "off_its_site_Å": 0.05, "Bader_charge": 1.76}, "B": {"neighbours_Å": "4 Cu at 1.94, 2 Cu at 1.95", "Bader_charge": -0.25}}}], "greatest_binding_energy_of_these_eV": {"r²SCAN": 0.008, "PBEsol": 0.002, "RPBE": 0.021}, "the_methods'_agreement": {"the_closest_form": "repels in r²SCAN, PBEsol and RPBE", "each_method's_lowest_form": "is within 0.02 eV of no binding in r²SCAN and PBEsol; attracts in RPBE", "methods_that_prefer_another_form_than_r²SCAN's_by_over_0.02_eV": "none"}, "atoms_near_r²SCAN's_lowest_pair_Å": "Al 0.00 0.00 0.00; B -3.62 0.00 -1.83; Cu -5.56 0.00 -1.82; Cu -3.60 0.00 -3.77; Cu -3.60 1.94 -1.82; Cu -3.60 -1.94 -1.82; Cu -3.61 0.00 0.12; Cu -1.67 0.00 -1.85; Cu 1.77 0.00 1.78; Cu -0.02 1.81 1.77; Cu -0.02 -1.81 1.77; Cu 1.77 1.81 -0.02; Cu 1.77 -1.81 -0.02; Cu -1.80 0.00 1.80; Cu 1.77 0.00 -1.83; Cu -1.81 1.81 -0.02; Cu -1.81 -1.81 -0.02; Cu 0.00 1.82 -1.83; Cu 0.00 -1.82 -1.83; Cu -5.40 1.80 -3.62; Cu -5.40 -1.80 -3.62; Cu -5.40 1.80 -0.03; Cu -5.40 -1.80 -0.03; Cu -1.81 1.81 -3.62; Cu -1.81 -1.81 -3.62", "doubts": ["Some of these results are doubtful; see the notes after them."], "notes_on_the_results": {"doubts": ["For the lone B, a position in place of Cu lies only 0.07 eV higher, so it may be the real one.", "At 3.17 and 4.06 Å, the correction to the densest mesh is over half the size of r²SCAN's binding energy, and a denser one could change it again. The methods share that correction, so their agreement doesn't test it."]}, "run_times": ["a reference's energy against its size, by r²SCAN in VASP (1 atoms): 138 s on 32 vCPUs (AMD EPYC).", "a reference's energy against its size, by PBEsol in VASP (1 atoms): 50 s on 32 vCPUs (AMD EPYC).", "a reference's energy against its size, by RPBE in VASP (1 atoms): 55 s on 32 vCPUs (AMD EPYC).", "a relaxation by r²SCAN at the quick settings, in VASP, 9 runs (108 to 109 atoms): 539 to 4,213 s each on 32 vCPUs (AMD EPYC, Intel Xeon).", "the strained host, for its stiffness, by r²SCAN in VASP, 6 runs (1 atoms): 391 to 592 s each on 32 vCPUs (AMD EPYC).", "tests of the perfect cell for a distortion and a moment, by r²SCAN in VASP (108 atoms): 4,659 s on 32 vCPUs (AMD EPYC).", "a single point by r²SCAN at the final settings, and on a denser mesh with its density held, in VASP, 7 runs (108 to 109 atoms): 1,331 to 16,500 s each on 32 vCPUs (AMD EPYC, Intel Xeon).", "a search with the learned potential PET-MAD, 6 runs: 40 to 178 s each on 8 vCPUs (AMD EPYC, Intel Xeon).", "a single point by PBEsol at the final settings, in VASP, 6 runs (108 to 109 atoms): 366 to 1,730 s each on 32 vCPUs (AMD EPYC, Intel Xeon).", "a single point by RPBE at the final settings, in VASP, 6 runs (108 to 109 atoms): 449 to 2,585 s each on 32 vCPUs (AMD EPYC)."]}